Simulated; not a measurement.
{"formula": "SnS", "space_group": "P2_12_12_1", "property": "relaxed structure and formation energy", "method": {"name": "r²SCAN+rVV10", "program": "dft"}, "notes": ["A learned potential took the relaxation's first steps, and DFT finished it. No distortion of lower symmetry was looked for, except any that an order of spins or orbitals brings, so the crystal may be unstable against one.", "The values with spin–orbit coupling rest on a further run, with no atom moved. All the others leave it out.", "The hull is built from a list of measured and predicted phases of these elements, in the same method. Most of those were relaxed by a learned potential and then loosely by DFT, which in a few left the potential's cell as it was.", "A label such as Sn1 counts that element's sites, in the structure's order.", "The formation energy is relative to grey Sn and orthorhombic S₈.", "The gap in r²SCAN+rVV10 is typically 20 to 30% too narrow, by our tests."], "values": {"formation_energy_eV_per_atom": -0.498, "energy_above_hull_meV_per_atom": 24, "cohesive_energy_eV_per_atom": 3.77, "band_gap_eV": 1.49, "gap_is_direct": false, "least_direct_gap_eV": 1.59, "density_g_per_cm3": 4.94, "volume_Å3_per_atom": 25.33, "magnetic_order": "none", "formation_energy_with_spin_orbit_eV_per_atom": -0.488, "band_gap_with_spin_orbit_eV": 1.43, "least_direct_gap_with_spin_orbit_eV": 1.53, "dimensions_of_bonding": 3, "is_polar": false, "nearest_neighbours_Å": {"Sn–S": 2.59}, "neighbours": {"Sn1": "5 S (3 at 2.60 to 2.68 and 2 at 3.33 to 3.43 Å) [SnS₃ trigonal pyramid; 1 more S at 3.73 Å]", "Sn2": "4 S (3 at 2.59 to 2.65 and 1 at 3.28 Å) [SnS₃ trigonal pyramid; 2 more S at 3.46 to 3.55 Å]", "S1": "4 Sn (3 at 2.60 to 2.65 and 1 at 3.28 Å)", "S2": "4 Sn (3 at 2.59 to 2.68 and 1 at 3.33 Å)"}, "shortest_distances_of_other_pairs_Å": {"Sn–Sn": 3.46}, "lowest_mixture_of_other_formulas": [{"formula": "Sn2S3", "space_group": "Pnma", "share_of_atoms": 0.833, "formation_energy_eV_per_atom": -0.523, "structure_is_from": "the Materials Project"}, {"formula": "Sn", "share_of_atoms": 0.167}], "energy_above_that_mixture_meV_per_atom": -62}, "measured": ["Measured on SnS (Pnma): band gap 1.06 eV (single crystal, XPS and inverse photoemission).", "Measured on SnS (Pnma): band gap 1.01 eV (powder, diffuse reflectance spectroscopy).", "Measured on SnS (Pnma): band gap 1.1 eV.", "Measured on SnS (Pnma): cohesive energy 682 kJ/mol (heats of formation).", "Measured on SnS (Pnma): density 5.08 g/cm³ (288 to 298 K).", "Measured on SnS (orthorhombic, Pnma): density 5.08 g/cm³.", "Measured on SnS (herzenbergite, Pnma): density 5.197 g/cm³ (calculated from cell, X-ray).", "Measured on SnS (Pnma): formation enthalpy -105 kJ/mol.", "Measured on SnS (Pnma): formation enthalpy -100 kJ/mol, or -0.518 eV/atom (298 K).", "Measured on SnS (Pnma): formation enthalpy -100.4 kJ/mol (298 K, marked uncertain).", "Measured on SnS (orthorhombic, Pnma): smallest direct gap 1.3 eV.", "Measured on SnS (orthorhombic layered, Pnma): smallest direct gap 1.33 eV (single crystal, 300 K, spectroscopic ellipsometry).", "Measured on SnS (Pnma): volume 24.19 Å³/atom (diffraction).", "Measured on SnS (Pnma): volume 24.31 Å³/atom (diffraction)."], "structure": {"cell": {"a": 5.95, "b": 6.033, "c": 11.292}, "sites": [["Sn", "4a", 0.2139, 0.0031, 0.0282], ["Sn", "4a", 0.2376, 0.4336, 0.7246], ["S", "4a", 0.146, 0.405, 0.9539], ["S", "4a", 0.163, 0.1452, 0.2512]], "relaxed_in": "r²SCAN+rVV10", "before_relaxation": {"source": "a calculated one from the Alexandria database", "space_group": "P2_12_12_1", "cell": {"a": 6.008, "b": 6.113, "c": 11.448}, "sites": [["Sn", "4a", 0.2219, 0.0067, 0.0274], ["Sn", "4a", 0.2437, 0.4356, 0.7271], ["S", "4a", 0.1584, 0.4106, 0.9575], ["S", "4a", 0.1728, 0.1393, 0.2524]]}}, "notes_on_the_results": {"notes": ["Through its 5 S, Sn1 shares edges with 5 Sn, and corners with 8 Sn (Sn–S–Sn 72 to 157°). Through its 4 S, Sn2 shares edges with 3 Sn, and corners with 8 Sn (Sn–S–Sn 72 to 148°).", "The crystal lies 24 meV per atom above another structure of this formula, a measured one (COD 8104281) in space group Pnma. That structure has a formation energy of −0.522 eV per atom and 24.6 Å³ per atom, and is listed with 8 atoms in its primitive cell. On its own mesh of k-points, that structure's gap is 1.1 eV in r²SCAN+rVV10.", "No moments survive from a start with parallel spins.", "The band gap is indirect, from a point near k = (0.35, 0, 0) to a point near k = (0.41, 0.3, 0). The least direct gap lies at a point near k = (0.4, 0.28, 0). Here k is in the reciprocal axes of the conventional cell."], "on_the_method": {"known_error": "On compounds with a large volume per atom in our tests, it missed measured formation enthalpies by 0.06 eV per atom and volumes by 1.7% on average. Its competing phases and elements may have used any of our builds. Put on one zero, their energies agreed within 0.13 meV per atom in nine of ten, but about one magnetic run in fifty ended in another state."}}, "run_times": {"relaxation_and_ground_state": ["The learned potential PET-MAD, first guess at the structure, which DFT may not use (16 atoms): 15 s on 4 vCPUs (AMD EPYC).", "r²SCAN+rVV10 single point, 2 runs (16 atoms): 13 s (18 k-points) and 38 s (24 k-points, spin-polarised) on 4 vCPUs.", "r²SCAN+rVV10 single point (16 atoms, 100 k-points): 10 s on 16 vCPUs (AMD EPYC).", "r²SCAN+rVV10 relaxation (16 atoms, 24 k-points, 7 steps): 15 s on 16 vCPUs (AMD EPYC).", "r²SCAN+rVV10 single point with band energies, 3 runs (16 atoms, 24 k-points): from 10 s (bands at 24 k-points) to 15 s (bands at 58 k-points) on 16 vCPUs (AMD EPYC), summing to 36 s.", "r²SCAN+rVV10+SOC single point with band energies (16 atoms, 18 k-points, bands at 15 k-points): 21 s on 16 vCPUs (AMD EPYC).", "Together these used 26 vCPU-minutes."]}}